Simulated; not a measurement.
{"formula": "KPd2O3", "space_group": "R-3m", "property": "band gap", "method": {"name": "HSE06, without phonons or spin–orbit coupling, but for the values that name the coupling", "program": "dft", "known_error": "We have no test on such crystals, and in our tests on nine compounds of Pd, Pt or Ir without moments, none an oxide, fluoride or chloride, HSE06 missed the measured gap by 0.3 eV on average, either way."}, "notes": ["The change that spin–orbit coupling makes to the gap is from HSE06 made self-consistent with it.", "Coordinates of k are in the reciprocal axes of the conventional cell."], "values": {"band_gap_eV": 1.82, "gap_type": "indirect", "valence_top_at": "Γ", "conduction_bottom_at": "zone-boundary point k = (0.5, 0, 0.5)", "least_direct_gap_eV": 2.1, "least_direct_gap_at": "zone-boundary point k = (0.5, 0, 0.5)", "band_gap_with_spin_orbit_eV": 1.71, "least_direct_gap_with_spin_orbit_eV": 2.09}, "structure": {"cell": {"a": 6.127, "c": 18.382}, "sites": [["K", "6c", 0, 0, 0.1706], ["Pd", "3a", 0, 0, 0], ["Pd", "9e", 0.5, 0, 0], ["O", "18h", 0.1668, 0.8332, 0.7213]], "relaxed_in": "r²SCAN", "starting_structure": "a measured one from the Crystallography Open Database"}, "ground_state": {"method": "r²SCAN", "program": "dft", "energy_above_hull_meV_per_atom": 0, "band_gap_eV": 0.64, "magnetic_order": "none"}, "run_times": {"this_property": ["HSE06 single point with band energies (12 atoms, 108 k-points, bands at 6 k-points): 34 s on 16 vCPUs (AMD EPYC).", "r²SCAN+SOC single point with band energies (12 atoms, 4×4×4 k-mesh, with a search for the band edges over many further k-points): 9 s on 16 vCPUs (AMD EPYC).", "HSE06+SOC single point with band energies (12 atoms, 108 k-points, bands at 2 k-points): 2.0 min on 32 vCPUs (AMD EPYC).", "Together these used 77 vCPU-minutes."]}}